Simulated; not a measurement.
{"formula": "GdErCl6", "space_group": "C2", "property": "refractive index and optical absorption", "method": {"name": "r²SCAN+rVV10 by independent particles, moved to HSE06's gap, without excitons, local fields, phonons or spin–orbit coupling", "program": "our DFT code", "known_error": "We have no test on magnets or with 4f electrons held in the core, and in our tests on 54 other crystals with direct gaps over 1.2 eV, it missed the refractive index measured below the gap by 3% on average."}, "notes": ["Spin–orbit coupling, which is left out, may lower the onsets.", "The onsets rest on HSE06's gap, which is too narrow in such halides, and leave out excitons, which lower a real edge and so take back part of that error. In our tests on five, that gap lay from 1.5 eV under the measured edge of absorption to 0.3 above it.", "The remaining notes are on the crystal's structure and ground state.", "Er is calculated as trivalent, with its 4f electrons held in the core, so their moment and levels are left out. Its PAW file is pslibrary's, regenerated with an added f projector that was set by agreement with VASP.", "The gap in r²SCAN+rVV10 is usually too narrow, but the 4f levels that are left out, above all Pr's and Tb's, can really lie inside a wide gap, and make the real one narrower still.", "r²SCAN+rVV10 can choose the wrong magnetic order, or give one to a crystal that really has none."], "caution": "The crystal's structure or ground state is in some doubt; see the notes after the results.", "structure": {"cell": {"a": 6.859, "b": 11.832, "c": 6.32, "beta": 111.08}, "sites": [["Gd", "2a", 0, 0, 0], ["Er", "2a", 0, 0.6673, 0], ["Cl", "4c", 0.2201, 0.8301, 0.2533], ["Cl", "4c", 0.2358, 0.6578, 0.7557], ["Cl", "4c", 0.2456, 0.0136, 0.7538]], "relaxed_in": "r²SCAN+rVV10", "starting_structure": "a calculated one from the Open Quantum Materials Database"}, "values": {"refractive_index_at_long_wavelengths": 1.7, "electronic_permittivity": 2.9, "refractive_index_at_589_nm": 1.72, "refractive_index_at_589_nm_by_polarisation": {"perpendicular to the ab plane": 1.7, "along a": 1.73, "along b": 1.74}, "birefringence_at_long_wavelengths": 0.03, "birefringence_at_589_nm": 0.032, "abbe_number": 46, "onset_of_direct_absorption_at_1_per_μm_eV": 6.08, "onset_above_band_gap_eV": 0.3, "onset_of_direct_absorption_at_10_per_μm_eV": 7.1, "direct_absorption_at_589_nm_per_μm": 0, "efficiency_of_an_ideal_solar_cell_0.5_μm_thick_by_direct_absorption_percent": 0.0}, "ground_state": {"method": "r²SCAN+rVV10", "program": "our DFT code", "energy_above_hull_meV_per_atom": 39, "magnetic_order_without_the_4f_moments_of_Er": "ferromagnetic", "kind_of_order_is_decided_in_this_method": false}, "notes_on_the_results": {"notes": ["Every transition is moved up by 1.69 eV, which makes the least direct gap 5.93 eV, as in HSE06. The band gap in HSE06 is 5.78 eV, and without phonons nothing is absorbed between the two.", "The transition across r²SCAN+rVV10's least direct gap, at Γ, is forbidden or nearly so: its Kane energy 2|p|²/m is under 0.01 eV. The first transition at that point whose mean Kane energy is 1 eV or more lies 1.64 eV higher.", "The polarisations' onsets lie close together: their spread, from where one reaches 1 per μm to where all do, is 0.01 eV.", "Up to 13 eV, the mean ε₂, smoothed by 0.1 eV, has peaks of 0.41 at 6.4 eV, 3.5 at 8.2 eV and 4.7 at 10.7 eV.", "In a magnet one shift for all transitions is crude, and those within an ion's own shell, which colour many such crystals, are missing. Local fields would lower the index and the absorption most for light polarised perpendicular to its layers. In our tests on four layered semiconductors, that index less the one within the layers was 0.2 to 0.6 too high, so a large birefringence may be half the real one, and a small one many times too small or of the wrong sign. The 4f electrons of Er are held in the core, so every transition from or to them is missing, and the real crystal can absorb light below these onsets. r²SCAN+rVV10 misplaces the f levels of Gd, so the transitions from or to them are unreliable.", "The remaining notes are on the crystal's structure and ground state.", "The magnetic order is undecided, since the lowest states are too close to rank with confidence.", "The gap depends on the order: in r²SCAN+rVV10 and on the same k-points, another state, with opposed spins and no net moment, has a gap that is 0.06 eV wider."]}, "run_times": {"this_property": ["Our DFT code, HSE06 single point with band energies (8 atoms, 3×3×3 k-mesh, bands at 7 k-points, spin-polarised): 2.1 min on 16 vCPUs (Intel Xeon).", "Our DFT code, r²SCAN+rVV10 single point with independent-particle optics (8 atoms, 192 k-points, 99 bands, k·p interpolation between the k-points, spin-polarised): 1.9 min on 16 vCPUs (Intel Xeon).", "Our DFT code, r²SCAN+rVV10 single point with independent-particle optics (8 atoms, 192 k-points, 1 k-point for the optics, 38 empty bands, spin-polarised): 78 s on 16 vCPUs (Intel Xeon).", "Together these used 85 vCPU-minutes."]}}